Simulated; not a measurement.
{"formula": "Zr6CuAu", "space_group": "Pm-3", "property": "Mössbauer parameters", "of": {"nucleus": "197Au"}, "method": {"name": "r²SCAN", "program": "dft", "known_error": "In our tests on ten salts, and no alloy, its splittings missed the measured ones by 0.4 mm/s on average, and by as much where they were small."}, "notes": ["The parameters are for atoms at rest. They are calculated with harder PAW data than usual. Velocities are for the γ ray of 77.3 keV.", "The line was fitted to shifts from −1.47 to +2.45 mm/s, so one outside that range may be further off.", "The values leave out spin–orbit coupling."], "values": {"sites": {"Au": {"isomer_shift_mm_per_s": null, "quadrupole_splitting_mm_per_s": 0}}}, "structure": {"cell": {"a": 5.476}, "sites": [["Zr", "6f", 0.2484, 0, 0.5], ["Cu", "1a", 0, 0, 0], ["Au", "1b", 0.5, 0.5, 0.5]], "relaxed_in": "r²SCAN", "starting_structure": "a calculated one from the Alexandria database"}, "ground_state": {"method": "r²SCAN", "program": "dft", "energy_above_hull_meV_per_atom": 63, "magnetic_order": "none"}, "notes_on_the_results": {"notes": ["At Au the isomer shift comes out as +5.09 mm/s.", "By Löwdin's projections, Au's d orbitals hold 9.46 electrons. These counts move charge from anions to cations, so they compare only between sites with like neighbours, and to about 0.03 electron.", "The isomer shift is against a source in Pt, from the density at the nucleus by a straight line that is fitted to the measured shifts of 12 sites. It misses those by nearly a fifth of their range, so the shift isn't given as a value."]}, "run_times": {"this_property": ["r²SCAN single point with electric field gradients (8 atoms, 2,662 k-points, 800 eV cutoff): 32 s on 16 vCPUs (AMD EPYC).", "r²SCAN single point with electric field gradients (8 atoms, 1,372 k-points, 800 eV cutoff): 71 s on 4 vCPUs (Intel Xeon).", "r²SCAN single point (8 atoms, 9×9×9 k-mesh): 19 s on 4 vCPUs (Intel Xeon).", "Together these used 15 vCPU-minutes."]}}